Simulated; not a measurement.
{"formula": "CaCuZn3", "space_group": "Cmcm", "property": "optical response and colour of a metal", "method": {"name": "r²SCAN", "program": "dft", "known_error": "In our tests on 21 metals, its reflectance near 633 nm missed the measured one by 4 percentage points in the median, but by 19 to 28 in copper, TiN and AuAl₂, and in an earlier test by 38 in VN."}, "notes": ["The spectrum is that of independent particles, without local fields or spin–orbit coupling. The free electrons' damping isn't calculated, but taken as 0.1 eV. The transitions between bands are smeared by 0.1 eV, and their lifetimes, which would smooth peaks and dips, are left out.", "A reflectance is a flat surface's at normal incidence, and the colour is that of its mirror reflection in daylight. They and ε are means over polarisations. The film is free-standing and has that mean ε, and the sunlight is AM1.5G. The sphere is far smaller than the wavelength, and a value for a range is a mean over photon energy.", "r²SCAN puts the filled d bands of Cu too high, so any transitions from them begin too low, in a true metal by some tenths of an eV.", "The lowest plasmon is taken as the first energy at which ε₁ rises through zero with an ε₂ under 2, or under 5 if that zero is sharp. The strongest peak of energy loss can lie far higher. Over 8 eV ε₁ often grazes zero, so the plasmon can be many eV wide, and another zero could have counted. Its energy hasn't been tested against measurement."], "structure": {"cell": {"a": 5.823, "b": 10.608, "c": 5.8}, "sites": [["Ca", "4c", 0, 0.2471, 0.25], ["Cu", "4c", 0, 0.6378, 0.25], ["Zn", "4c", 0, 0.8657, 0.25], ["Zn", "8e", 0.2641, 0, 0]], "relaxed_in": "r²SCAN", "starting_structure": "a calculated one from the Alexandria database"}, "values": {"unscreened_plasma_energy_of_free_electrons_eV": 6.51, "least_unscreened_plasma_energy_over_polarisations_eV": 5.84, "polarisation_of_plasmon_and_onset": "along a", "lowest_plasmon_eV": 11.05, "interband_onset_eV": null, "reflectance_percent": {"450 nm": 79, "550 nm": 84, "633 nm": 82, "650 nm": 82}, "permittivity_at_633_nm": {"ε1": -21, "ε2": 12}, "interband_ε2": {"0.5 eV": 78, "0.75 eV": 59, "1 eV": 29, "1.25 eV": 23, "1.5 eV": 21, "2 eV": 10, "3 eV": 3.0, "5 eV": 4.5}, "plasmonic_quality_−ε1/ε2_at_633_nm": 1.9, "colour_CIELAB": {"L*": 93, "a*": -2, "b*": 3, "C*": 4}, "sunlight_absorbed_by_an_opaque_piece_percent": 18, "daylight_through_a_10_nm_film_percent": 34, "width_of_hyperbolic_range_eV": 0.0, "absorption_of_a_small_sphere_in_water_um2_per_um3": {"400 to 700 nm": 24, "700 to 1350 nm": 2.2}, "mean_interband_ε2_from_800_to_2500_nm": 39}, "ground_state": {"method": "r²SCAN", "program": "dft", "energy_above_hull_meV_per_atom": 56, "magnetic_order": "none"}, "notes_on_the_results": {"notes": ["The free electrons' plasma energy is 6.51 eV (6.9 along a, 5.8 along b and 6.7 along c). The plasmon is given for light polarised along a, where the crystal conducts best. With the transitions between bands, the lowest plasmon lies at 11.05 eV, where that polarisation's ε₁ rises through zero and ε₂, with the free electrons' part, is 0.65.", "Up to 8 eV, the mean ε₂ of the transitions between bands has local peaks of 5.8 at 4.1 eV and 2.3 at 7.4 eV. For light polarised along a, the ε₂ of the transitions between bands is already over 1 at 0.3 eV, the lowest energy that is looked at, so no onset is given. A clear window, in which it stays under 1 just above the plasmon, is looked for only where the plasmon lies under 5 eV.", "At 633 nm, depending on the polarisation, it reflects 82% along a, 84% along b and 81% along c, a contrast of 2 points by the unrounded values.", "Between 0.5 and 5 eV, a small sphere of it in water absorbs with its most prominent peak at 3.15 eV, where its cross-section for each volume is 98 μm² per μm³ and ε is −3.5 + 2.9i for the polarisation that absorbs most. The sphere's plasmon needs ε₁ near −3.5 and a small ε₂."]}, "run_times": {"this_property": ["r²SCAN single point with independent-particle optics (10 atoms, 320 k-points, 160-point k-mesh for the optics, 131 bands, k·p interpolation between the k-points): 88 s on 4 vCPUs (AMD EPYC)."]}}